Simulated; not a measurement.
{"formula": "CePO4", "space_group": "P2_1/c", "property": "orbital make-up of the electronic states", "method": {"name": "r²SCAN+U (U = 1 eV on Ce), with Löwdin's projections of the states", "program": "dft", "known_error": "We haven't tested it with a U on an f shell, and without a U another choice of orbitals often changes a share by 10 to 60% of itself, and typically moves a centre by 0.1 eV, or by 0.3 for an early metal's d and 0.7 for a metal's p."}, "notes": ["The DFT code projects the states on free atoms' orbitals, made orthogonal by Löwdin's method, and our own script averages over energy, so counts and shares are approximate.", "A shell's centre is the mean energy of the middle 80% of its filled states, over all its element's atoms, and its marks are the means around their 10% and 90% points. Its count includes its share of the bonds, so a formally empty shell has one too.", "What a shell has below the lowest energy that is counted, as in the 2s bands of N, O and F, is left out, so its count can be short.", "Energies are from the valence-band top, and states are counted down to −12 eV. A shell may have gaps between its marks, so its centre is a mean and needn't be a level. Weight in a distant band can pull a mark far out, and the centre too.", "The U lowers the filled states of the shell that it acts on and raises the empty ones, so these figures depend on its size.", "The shares of the highest filled and the lowest empty state are means over any states that are degenerate with them. Those within 0.3 eV can differ, since a flatter band nearby can outweigh that state.", "The rest of the states lies in shells that aren't named, such as most elements' outer s, or in no orbital, as between the atoms. Most metals' empty p shells aren't projected on, so their neighbours' counts and shares take in part of that weight.", "The d shell of Ce is wide enough to take in part of the neighbours' states, so its weight in the filled states can be too high.", "These states are calculated without spin–orbit coupling, which would split Ce 4f.", "The remaining notes are on the crystal's structure and ground state.", "In our tests on UO₂, CeO₂ and CeF₃, the gap in r²SCAN+U was about 1 to 3 eV too narrow (against the measured gaps in Chen and Kaltsoyannis, J. Phys. Chem. C 126, 11426, 2022; Lukens et al., Chemical Science, 2023; and Itoh et al., Journal of Luminescence, 2009).", "r²SCAN+U can choose the wrong magnetic order, or give one to a crystal that really has none."], "caution": "The crystal's structure or ground state is in some doubt; see the notes after the results.", "structure": {"cell": {"a": 6.478, "b": 7.049, "c": 8.223, "beta": 126.26}, "sites": [["Ce", "4e", 0.1841, 0.1594, 0.2846], ["P", "4e", 0.3069, 0.6632, 0.1946], ["O", "4e", 0.1158, 0.6691, 0.6174], ["O", "4e", 0.1926, 0.5065, 0.2495], ["O", "4e", 0.3318, 0.6058, 0.0261], ["O", "4e", 0.4186, 0.2141, 0.1284]], "relaxed_in": "r²SCAN+U (U = 1 eV on Ce)", "starting_structure": "a measured one from the Crystallography Open Database"}, "values": {"filled_shells": {"Ce 5d": {"electrons_per_atom": 1.1, "centre_eV": -5.61, "lower_mark_eV": -8.3, "upper_mark_eV": -3.3}, "Ce 4f": {"electrons_per_atom": 1.2, "centre_eV": -0.23, "lower_mark_eV": -3.4, "upper_mark_eV": 0.0}, "P 3p": {"electrons_per_atom": 1.0, "centre_eV": -7.26, "lower_mark_eV": -7.8, "upper_mark_eV": -5.7}, "O 2p": {"electrons_per_atom": 4.9, "centre_eV": -4.9, "lower_mark_eV": -7.9, "upper_mark_eV": -2.9}}, "shares_within_0.3_eV_of_the_valence_band_top_percent": {"Ce 4f": 99, "O 2p": 1}, "shares_within_0.3_eV_of_the_conduction_band_bottom_percent": {"Ce 4f": 97, "O 2p": 1, "Ce 5d": 1}, "shares_of_the_highest_filled_state_percent": {"Ce 4f": 98, "O 2p": 1}, "shares_of_the_lowest_empty_state_percent": {"Ce 4f": 99, "the rest": 1}, "other_spins_edge_below_the_valence_band_top_eV": 2.43, "other_spins_edge_above_the_conduction_band_bottom_eV": 0.87, "top_and_bottom_have_opposite_spins": false}, "ground_state": {"method": "r²SCAN+U", "program": "dft", "energy_above_hull_meV_per_atom": 0, "magnetic_order": "ferromagnetic", "kind_of_order_is_decided_in_this_method": false}, "notes_on_the_results": {"notes": ["The remaining notes are on the crystal's structure and ground state.", "One compound that might be among its lowest competing phases, Ce₁₆O₂₇ (from the Materials Project, space group P1, with 86 atoms in its primitive cell), went uncalculated, so the energy above the hull may be too low.", "The magnetic order is undecided, since the lowest states are too close to rank with confidence.", "The gap depends on the order: in r²SCAN+U and on the same k-points, another state, with opposed spins and no net moment, has a gap that is 0.07 eV wider.", "The electrons with a U may settle in several states, and this is the lowest that a search found in this cell."]}, "run_times": {"this_property": ["r²SCAN+U single point with density of states (24 atoms, 4×4×4 k-mesh, 648-point k-mesh for the density of states, spin-polarised): 1.8 min on 16 vCPUs (AMD EPYC)."]}}